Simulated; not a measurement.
{"property": "binding of a point defect to a dislocation", "host": "Si", "host_structure": "diamond-cubic", "dislocation": "perfect 60° dislocation", "burgers_vector": "1/2⟨110⟩, 3.85 Å long", "line": "⟨110⟩", "glide_plane": "{111}", "form": "glide set, with a 5/7 ring and its core atoms paired along the line (rings as seen along the line)", "defect": "interstitial F", "series": ["Interstitials at the perfect 60° dislocation (glide set) in Si, by defect", "Interstitial F at the dislocations of Si, by dislocation", "Interstitial F at the perfect 60° dislocation (glide set) in diamond-cubic elements, by host"], "definition": "The defect's energy in the perfect crystal less that at its best place found at the core, each over the same cell without it, so that a positive value means attraction. The defect is defined by the atoms added and removed, and may take any shape. The main value has the Fermi level at the middle of each method's own gap, and on each side the charge that HSE06 makes stable there, among those found. The cores' own bands keep their filling.", "cell": "A periodic cell of 576 atoms, 15.4 Å long along the line, has two straight dislocations of opposite sign. Each lies 18 Å from the nearest other, and the cell was strained to cancel its mean stress, except along the line. They were begun undissociated, and the cell is too small for widely split partials. One dislocation takes the defect.", "method": "Plane-wave PAW DFT in our DFT code, at 0 K, with no vibrations or spin–orbit coupling. Every run has a cutoff of 330 eV (the middle of its fade, and below the program's default for many elements) and Gaussian smearing of 0.01 eV. r²SCAN relaxed the structures, at its own lattice. The values in HSE06 and a dielectric-dependent r²SCAN hybrid (8.5% exact exchange, which is 1/ε∞ in r²SCAN) are single points on those. Each supercell's energy follows our DFT code's search for lower electronic states, magnetic ones included. The reference is a perfect supercell of 576 atoms with the same length along the line. Forces are under 0.02 eV/Å, at the k-point (¼, ¼, ¼). Charged cells have Kumagai and Oba's correction, with r²SCAN's static permittivity (a mean of 11.7), and the two cells are aligned by the potential at the atoms farthest from the cores. A charge counts only where our own test finds its carriers bound to the defect, and not spread through the cell or along a core. A carrier that only a hybrid's own relaxation would trap is missed.", "search": "At the core the learned potential PET-MAD made 96 relaxations, from unlike hollows and other places and from random leaps. At each charge of the main search another learned potential relaxed 76 starts. DFT relaxed 11 structures: the lowest of those, and at other charges its own lowest. The perfect crystal was searched likewise, with 7 in DFT.", "known_errors": "This kind of calculation missed its small check against measurements. In Si, r²SCAN binds neutral O 44% and neutral B 90% more strongly than measured, and neutral Au 53% more weakly, though measurements average over sites. A weaker check of sites, mostly against images of nitride alloys, passed with 9 of 10: in eight cases in GaN, AlN and diamond (four from one experiment) r²SCAN puts the solute on the observed side of the core, as its size alone would, and in GaN it picks the dislocation that gathers more Al, but not the one that gathers more Mg. Binding energies in other hosts, and the charge levels, are unchecked. In 15 repeats, a cell with 1.8 times the atoms changed r²SCAN's binding by 0.025 eV (3%) on average, and by up to 0.08 eV (20%) for a charged dopant in GaAs. In 5, a longer line changed it by 0.016 eV (1%) on average. In 29 random cases, two searches from different seeds, one twice as wide and neither with exchanges of atoms, gave main values within 0.05 eV in 25. For a vacancy and an interstitial in SiC they differed by 0.6 and 0.7 eV (19 and 66%). In 6 cases the energy at some charge differed by over 0.1 eV, so the other charges and the levels are less sure. On 67 bindings in 14 semiconductors, r²SCAN in VASP differed by 0.024 eV (2%) on average, and at most by 0.18 eV (43%), for Cu in InP. That leaves out five in which VASP ended in another spin state, and those in which it gave no value. In 58 tests of r²SCAN, PBEsol and RPBE on small cells, these settings gave forces within 0.5% of those at 600 eV with the default cores.", "doubts": ["Some of these results are doubtful; see the notes after them."], "charge": {"at_the_core": 1, "in_the_perfect_crystal": 1}, "binding_energy_eV": {"r²SCAN": 1.16, "HSE06": 1.17, "dielectric-dependent r²SCAN hybrid": 1.17}, "agreement": "All find attraction. They span 0.01 eV, or 1% of their mean size.", "by_charge": {"+1": {"r²SCAN at the core": "2 Si at 1.83–1.84 Å, 0.0 μB", "r²SCAN in the perfect crystal": "2 Si at 1.75 Å, 0.0 μB", "binding_eV": {"r²SCAN": 1.16, "HSE06": 1.17}}, "0": {"r²SCAN at the core": "1 Si at 1.66 Å, 1.0 μB", "r²SCAN in the perfect crystal": "leaves electrons in a band"}, "−1": {"r²SCAN at the core": "1 Si at 1.67 Å, 0.0 μB", "r²SCAN in the perfect crystal": "10 Si at 2.33–2.77 Å, 0.0 μB", "binding_eV": {"r²SCAN": 1.42, "HSE06": 1.32}}, "−3": {"r²SCAN at the core": "leaves electrons in a band", "r²SCAN in the perfect crystal": "leaves electrons in a band"}}, "charge_levels": {"about": "Transitions between the charges that count, in eV above the perfect crystal's valence edge, so with no shallow, hydrogen-like ones. HSE06 has only the charges that r²SCAN makes stable in or near its gap, at the core or in the crystal. The core's are given only within the window in which the clean core stays neutral, as judged by the clean array's bands and by opening a bond to trap two carriers.", "r²SCAN": {"crystal's_gap": 0.77, "in_the_perfect_crystal": {"+1/−1": 0.56}, "window": [0.21, 0.34], "at_the_core": "none found", "binding_eV_with_the_Fermi_level_at_the_window's_ends": [1.16, 1.17]}, "HSE06": {"crystal's_gap": 1.15, "in_the_perfect_crystal": {"+1/−1": 0.83}, "window": [0.23, 0.73], "at_the_core": "none found", "binding_eV_with_the_Fermi_level_at_the_window's_ends": [1.17, 1.17]}}, "by_place": {"about": "r²SCAN's binding at each unlike place that it relaxed, with the charge −1 there and in the perfect crystal. It leaves out 2 where the defect didn't hold that charge or the other dislocation changed, which may be lower.", "columns": ["x from the core's middle (Å)", "y", "the clean site's volume (% over the crystal's)", "nearest atoms", "binding (eV)"], "rows": [[-0.4, -0.4, 4.3, "1 Si at 1.67 Å", 1.42], [0.0, -0.3, 2.7, "1 Si at 1.71 Å", 1.4]]}, "structures_in_r²SCAN": {"about": "Of the main states. Atoms are given in Å from the guest, with z along the line, and at the core y normal to {111}. The crystal's nearest neighbours are 2.36 Å apart. An interstitial's clean site is the six nearest atoms of the clean cell. A Löwdin charge depends on its basis, and suits only a comparison of the two places.", "clean_core": {"period_ang": 7.7, "in_7.70_ang_of_line": {"rings_of_3_4_5_or_7_atoms": {"5": 5, "7": 6}, "atoms_without_their_four_usual_neighbours": {}}, "shortest_and_longest_bonds_ang": {"Si–Si": [2.28, 2.54]}, "least_and_greatest_bond_angle_deg": [91, 138]}, "at_the_core": {"ang_from_the_core's_middle": 3.1, "side": "away from the extra half-plane (stretched)", "clean_site's_Voronoi_volume_percent_over_the_crystal's": 7.3, "electron's_potential_energy_at_the_clean_site_over_the_far_atoms'_eV": -0.31, "nearest_atoms": "2 Si at 1.83–1.84 Å", "host_atoms_that_moved_over_0.3_bonds": 0, "Lowdin_charge_e": -0.42, "moment_added_to_the_cell_muB": 0.0, "charge_correction_eV": 0.06, "atoms": ["F 0.00 0.00 0.00", "Si -1.62 -0.85 -0.11", "Si 1.84 0.10 0.14", "Si -2.58 0.01 1.84", "Si 2.13 2.43 0.23", "Si 2.51 -0.88 -1.87", "Si -2.59 -0.03 -2.14", "Si 2.51 -0.90 2.14", "Si -1.19 -3.22 -0.04", "Si -1.18 3.52 0.93", "Si 1.14 3.27 -1.71", "Si 1.27 -0.01 -3.73", "Si -1.14 3.48 -1.52", "Si -1.16 -0.71 3.75", "Si 0.95 3.33 2.05", "Si -3.07 2.34 1.53", "Si 1.27 -0.01 3.97", "Si -1.17 -0.71 -3.94"]}, "in_the_perfect_crystal": {"nearest_atoms": "2 Si at 1.75 Å", "host_atoms_that_moved_over_0.3_bonds": 0, "Lowdin_charge_e": -0.41, "moment_added_to_the_cell_muB": 0.0, "charge_correction_eV": 0.07, "atoms": ["F 0.00 0.00 0.00", "Si -0.03 1.75 0.01", "Si -0.03 -1.75 0.01", "Si 2.27 2.10 0.01", "Si 1.12 -2.10 -1.98", "Si 1.12 -2.09 2.00", "Si -1.18 2.09 -1.98", "Si -1.18 2.09 2.00", "Si -2.33 -2.09 0.01", "Si 3.30 -1.19 -1.90", "Si 3.29 1.19 -1.92", "Si 3.30 -1.19 1.92", "Si 3.29 1.19 1.94", "Si -0.02 1.18 -3.83", "Si -0.04 -1.19 -3.83", "Si -0.02 1.18 3.85", "Si -0.04 -1.19 3.85", "Si -3.35 -1.18 -1.92", "Si -3.36 1.19 -1.90", "Si -3.35 -1.18 1.94", "Si -3.36 1.19 1.92"]}}, "notes_on_the_results": {"doubts": ["In r²SCAN the clean cell would itself take up charge at that Fermi level, so the neutral line isn't the true reference there."]}, "run_times": ["r²SCAN relaxation of the host alone in the dipole's cell, with a search for lower electronic states, in our DFT code (576 atoms): 521 s on 32 vCPUs (Intel Xeon).", "a search of a defect's sites and shapes, with the learned potential PET-MAD, 2 runs (576 atoms): 308 to 474 s each on 16 vCPUs (AMD EPYC).", "r²SCAN relaxation of the defect in the dipole's cell, with a search for lower electronic states, in our DFT code, 11 runs (577 atoms): 28 to 135 s each on one H100.", "relaxations with a learned potential, and not DFT, 10 runs (577 atoms): 4 to 19 s each on one shared H100.", "r²SCAN relaxation of the host after the guest has left, in the dipole's cell, with a search for lower electronic states, in our DFT code, 2 runs (576 atoms): 29 s each on one H100.", "HSE06 single point of the defect in the dipole's cell, with a search for lower electronic states, in our DFT code, 3 runs (577 atoms): 48 to 50 s each on one H100.", "HSE06 single point of the host alone in the dipole's cell, with a search for lower electronic states, in our DFT code (576 atoms): 46 s on one H200.", "r²SCAN relaxation of carriers that the clean core traps, in the dipole's cell, with a search for lower electronic states, in our DFT code, 2 runs (576 atoms): 480 to 506 s each on 32 vCPUs (AMD EPYC).", "dielectric-dependent r²SCAN hybrid single point of the defect in the dipole's cell, with a search for lower electronic states, in our DFT code (577 atoms): 62 s on one H100.", "dielectric-dependent r²SCAN hybrid single point of the host alone in the dipole's cell, with a search for lower electronic states, in our DFT code (576 atoms): 60 s on one H200.", "r²SCAN relaxation of the host alone in the perfect supercell, with a search for lower electronic states, in our DFT code (576 atoms): 321 s on 32 vCPUs (AMD EPYC).", "r²SCAN relaxation of the defect in the perfect supercell, with a search for lower electronic states, in our DFT code, 7 runs (577 atoms): 452 to 1,086 s each on 32 vCPUs (AMD EPYC, Intel Xeon).", "HSE06 single point of the defect in the perfect supercell, with a search for lower electronic states, in our DFT code, 2 runs (577 atoms): 45 to 47 s each on one H200.", "HSE06 single point of the host alone in the perfect supercell, with a search for lower electronic states, in our DFT code (576 atoms): 47 s on one H100.", "dielectric-dependent r²SCAN hybrid single point of the defect in the perfect supercell, with a search for lower electronic states, in our DFT code (577 atoms): 61 s on one H100.", "dielectric-dependent r²SCAN hybrid single point of the host alone in the perfect supercell, with a search for lower electronic states, in our DFT code (576 atoms): 56 s on one H200."]}